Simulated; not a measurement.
{"formula": "HfTiO4", "space_group": "P-1", "property": "surface energy and band edges", "of": {"face": "(0 0 1)", "termination": "O, with O at 0.21 Å and Hf at 0.75 Å beneath it as cut"}, "method": {"name": "r²SCAN on a slab, with HSE06 for the band edges that are marked so", "program": "dft", "known_error": "In our tests on ten faces, ionisation energies were on average 0.4 eV off in HSE06 and 0.8 in r²SCAN, and up to 1.1 and 1.7 too low (MgO), and seven faces' affinities 0.3 and 0.4 eV off on average, and up to 0.9 and 1.2; the surface energy is untested."}, "notes": ["The cut breaks 16.4 Hf–O (2.20 to 2.25 Å) bonds per nm², for the two new faces together.", "The slab is bare and stoichiometric. A learned potential (PET-OMat) chose its cut and starting positions, from which r²SCAN relaxed it, with its middle held. A reconstruction may have been missed.", "The values leave out spin–orbit coupling.", "The remaining notes are on the crystal's structure and ground state.", "In a wide-gap oxide of Ti, V, Nb, Ta, Mo or W, the gap in r²SCAN is typically 0 to 15% below the measured edge of absorption, by our tests."], "caution": "Some of these results are doubtful; see the notes after them.", "values": {"surface_energy_J_per_m2": 0.99, "ionisation_energy_eV": 8.02, "electron_affinity_eV": 4.37, "ionisation_energy_hse06_eV": 8.78, "electron_affinity_hse06_eV": 3.86, "gap_at_face_eV": 3.64, "tensile_surface_stress_averaged_over_directions_N_per_m": 1.7, "outer_atoms_move_out_from_slab_middle_A": {"O": -0.03}}, "structure": {"cell": {"a": 4.88, "b": 5.021, "c": 5.354, "alpha": 94.65, "beta": 92.22, "gamma": 94.22}, "sites": [["Hf", "2i", 0.0248, 0.2801, 0.2184], ["Ti", "2i", 0.473, 0.2427, 0.6911], ["O", "2i", 0.218, 0.0831, 0.8826], ["O", "2i", 0.2474, 0.5915, 0.0779], ["O", "2i", 0.2557, 0.524, 0.5628], ["O", "2i", 0.291, 0.0434, 0.3849]], "relaxed_in": "r²SCAN", "starting_structure": "an ordered model of a disordered alloy, made by putting other elements into a structure from the Materials Project or the Crystallography Open Database and relaxing it with the learned potential PET-OMat", "slab": {"atoms": 36, "thickness_A": 16.0, "surface_cell": {"a": 4.88, "b": 5.02, "gamma": 94.2}}}, "ground_state": {"method": "r²SCAN", "program": "dft", "energy_above_hull_meV_per_atom": 16, "magnetic_order": "none"}, "notes_on_the_results": {"notes": ["The surface stress isn't converged with thickness: a thinner slab gives 3.2 N/m."]}, "run_times": {"this_property": ["The learned potential PET-OMat, first guess at the structure, which DFT may not use (12 atoms): 9 s on 4 vCPUs (Intel Xeon).", "The learned potential PET-OMat, screening and relaxations of candidate slabs, 3 runs (at most 128 atoms): from 82 s (1 face) to 6.5 min (14 faces) on 16 vCPUs, summing to 9.6 min.", "r²SCAN relaxation in a fixed cell, 6 runs (cell with vacuum): from 20 s (36 atoms, 12 k-points, 6 steps) to 44 s (72 atoms, 9 k-points, 7 steps) on 16 vCPUs (AMD EPYC), summing to 2.9 min.", "r²SCAN single point, 6 runs (cell with vacuum): from 10 s (36 atoms, 20 k-points) to 29 s (60 atoms, 20 k-points) on 16 vCPUs (AMD EPYC), summing to 1.7 min.", "r²SCAN single point, 6 runs: from 5 s (12 atoms, 81 k-points) to 16 s (48 atoms, 4 k-points, cell with vacuum) on 4 vCPUs (AMD EPYC), summing to 54 s.", "r²SCAN single point with band energies, 3 runs (cell with vacuum): from 32 s (36 atoms, 20 k-points, bands at 38 k-points) to 56 s (60 atoms, 20 k-points, bands at 38 k-points) on 16 vCPUs (AMD EPYC), summing to 2.3 min.", "r²SCAN single point with band energies, 2 runs (12 atoms, bands at 1 k-point): 5 s (54 k-points) and 7 s (48 k-points) on 4 vCPUs (AMD EPYC).", "HSE06 single point with band energies (12 atoms, 48 k-points, bands at 4 k-points): 28 s on 16 vCPUs (AMD EPYC).", "HSE06 single point, 3 runs (cell with vacuum): from 1.8 min (24 atoms, 9 k-points) to 12 min (48 atoms, 4 k-points) on 16 vCPUs (AMD EPYC), summing to 20 min.", "Together these used 9.8 vCPU-hours.", "These runs were for 3 cuts of its faces together."]}}